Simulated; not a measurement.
{"formula": "NiPd5", "space_group": "P-62m", "property": "electric field gradients and quadrupole couplings", "method": {"name": "r²SCAN", "program": "our DFT code", "known_error": "In our tests on 74 crystals, none a known magnet or with a U, 83 quadrupole couplings lay typically 10% from the measured ones, but small ones can be far off, and in four salts with nearly degenerate d orbitals Fe's Mössbauer splittings were mostly 1.6 to 3 times too large."}, "notes": ["The gradients are for atoms at rest. Vzz is the tensor's principal value of largest size. A coupling is the size of eQVzz/h, for the isotope's tabulated quadrupole moment Q (Stone, IAEA, INDC(NDS)-0833, 2021). A site's number counts its element's sites in the structure's order.", "The gradient at Ni is less sure than the known error says. In our repeats of gradients over 0.3 × 10²¹ V/m² that passed our other checks, our DFT code's and VASP's sizes differed by over a quarter at 17 of 48 sites of Ni and 12 of 44 of Ir, against 4% of all others.", "The remaining notes are on the crystal's structure and ground state.", "r²SCAN can give a metal moments that are too large, or that the real one lacks, and can choose the wrong order."], "caution": "Some of these results are doubtful; see the notes after them.", "structure": {"cell": {"a": 4.714, "c": 4.518}, "sites": [["Ni", "1a", 0, 0, 0], ["Pd", "2c", "1/3", "2/3", 0], ["Pd", "3g", 0.3301, 0, 0.5]], "relaxed_in": "r²SCAN", "starting_structure": "a calculated one from the Alexandria database"}, "values": {"sites": {"Ni": {"Vzz_1e21_V_per_m2": 1.71, "asymmetry": 0.71, "Vzz_axis": "at right angles to c", "isotope": "61Ni", "quadrupole_coupling_size_MHz": 6.71, "highest_NQR_line_MHz": 3.62}, "Pd1": {"Vzz_1e21_V_per_m2": 1.29, "asymmetry": 0.79, "isotope": "105Pd", "quadrupole_coupling_size_MHz": 20.5, "highest_NQR_line_MHz": 5.61}, "Pd2": {"Vzz_1e21_V_per_m2": -2.41, "asymmetry": 0.72, "isotope": "105Pd", "quadrupole_coupling_size_MHz": 38.4, "highest_NQR_line_MHz": 10.7}}}, "ground_state": {"method": "r²SCAN", "program": "our DFT code", "energy_above_hull_meV_per_atom": 52, "magnetic_order": "ferromagnetic"}, "notes_on_the_results": {"notes": ["At Ni, a coarser mesh of k-points changes the gradient by 5%.", "By Löwdin's projections, Ni's d orbitals hold 8.58 electrons, and dxy + dx²−y² − (dxz + dyz)/2 − dz² is +0.05, with z along the axis of Vzz. These counts move charge from anions to cations, so they compare only between sites with like neighbours, and to about 0.03 electron. A positive imbalance makes Vzz more positive, but uneven p orbitals, which aren't counted, often outweigh it.", "The gradient at Pd1 and Pd2 is what is left of large parts that cancel. In our repeats of gradients over 0.3 × 10²¹ V/m² that passed our other checks, our DFT code's and VASP's sizes differed by over a quarter at 3 of 36 sites of Pd and 12 of 55 of Pt.", "At Pd1 and Pd2, a coarser mesh of k-points may change the gradient by up to a quarter, or by 0.04 × 10²¹ V/m² where it is small.", "The gradients are those of the magnetic state, whose order, uneven filling of the orbitals or slight distortion can give a site a gradient or an asymmetry that the structure's symmetry forbids. Where it makes a site's atoms differ, the largest is given. Vzz runs from +0.97 to +1.29 at Pd1 and from −2.41 to −1.88 at Pd2. An NQR line leaves out the hyperfine field of that order, which would split it.", "The remaining notes are on the crystal's structure and ground state.", "Another structure of this formula, one from Alexandria in space group P4/mmm, lies 48 meV per atom below the crystal.", "A distortion to a lower symmetry shifts atoms by up to 0.05 Å, which is averaged out in the structure that is given."]}, "run_times": {"this_property": ["Our DFT code, r²SCAN single point with electric field gradients, 2 runs (24 atoms, spin-polarised): 6.8 min (256 k-points) and 11 min (540 k-points) on 16 vCPUs (AMD EPYC).", "Our DFT code, r²SCAN single point (24 atoms, 396 k-points, spin-polarised): 10 min on 16 vCPUs (AMD EPYC).", "Together these used 7.4 vCPU-hours."]}}